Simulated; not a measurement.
{"material": "amorphous Si₀.₇Zr₀.₃O₂ on 4H-SiC", "family": "amorphous insulators on GaN and silicon carbide", "design": {"channel": "4H-SiC", "host": "Si", "guest": "Zr", "share": 0.3, "nitrogen": 0}, "what": "one cell of amorphous Si₀.₇Zr₀.₃O₂", "formula": "Zr11O74Si26", "method": "Quenched from the melt with the learned potential PET-MAD, which also gave the vibrations, and relaxed with its cell in r²SCAN (our DFT code). The gap with vibrations is from one snapshot, so its difference from the gap at rest is noisy. A gap is at Γ. It passes over one filled level for every 20 anions, and up to as many empty ones that are spread over fewer than ten atoms. The optical permittivity is from r²SCAN in VASP.", "check_against_measurements": {"summary": "Barriers for holes were compared with 18 photoemission values from three groups, mostly of simple oxides on GaN. A change of insulator within one group's values was 0.63 eV off, against 1.03 eV for predicting no change, but among the metal oxides alone it was hardly better than predicting no change. Barriers for electrons failed the same check (1.6 eV off, no better than no change), and oxynitrides, the interface's own dipole and the other properties are unchecked.", "properties": {"barrier for holes": {"bar": "missed, with an error in a change of 0.63 eV, where 0.5 was allowed and predicting no change gives 1.03", "least_change_taken_as_resolved": "0.65 eV"}}, "failed": {"barrier for electrons": "an error in a change of 1.63 eV, against a bar of 0.50 and 1.60 for predicting no change"}}, "known_limit": "Against 12 measured cases on GaN and SiC, ten of this method's conduction edges were within about 0.8 eV, as often high as low. MgO's was about 3 eV too low, and that of an oxide of Al and Ti 1.5 eV too high. So a change in the barrier for electrons between insulators was no better than predicting none.", "caveats": ["By our own rule, a cell is partly crystallised if its cations' strongest Bragg peak is over half a perfect crystal's. Glassy ones have 0.15 to 0.4 of it, and some lie between.", "The hybrid's gaps of these glasses can miss those of real films by about 2 eV either way. Silica's is 9.9 eV against a measured 8.9 (Afanas'ev and Stesmans, 2000), and MgO's barriers on GaN are 2.3 eV for holes and 0.1 for electrons, against a measured 1.2 and 2.8 (Supardan and colleagues, 2019)."], "quench_ps": 13.8, "partly_crystallised": false, "density_g_cm3": 3.156, "optical_permittivity_zz": 2.754, "gap_ev": {"r2scan": 5.131, "hse06": 6.315, "dielectric_dependent_pbe0": 8.211, "dielectric_dependent_pbe0_with_vibrations": 7.758}, "cations": {"Si": {"anions_around": 4.0, "median_bond_angstrom": 1.624}, "Zr": {"anions_around": 6.091, "median_bond_angstrom": 2.104}}, "largest_force_left_ev_angstrom": 0.047, "structure_from_learned_potential": {"lattice_angstrom": [[11.559, 0.0, 0.0], [0.0, 11.559, 0.0], [0.0, 0.0, 11.559]], "sites_fractional": [["Zr", 0.9217, 0.7002, 0.1783], ["O", 0.8175, 0.0829, 0.2386], ["O", 0.0353, 0.9119, 0.4883], ["Si", 0.699, 0.1424, 0.2842], ["Si", 0.3701, 0.308, 0.8334], ["Zr", 0.9331, 0.9509, 0.3507], ["O", 0.0803, 0.1463, 0.9555], ["Si", 0.8726, 0.4869, 0.3625], ["Si", 0.1492, 0.7885, 0.033], ["O", 0.1514, 0.3128, 0.5762], ["Si", 0.5384, 0.3174, 0.2174], ["O", 0.2249, 0.7593, 0.9172], ["O", 0.3304, 0.3716, 0.7127], ["Si", 0.7776, 0.8669, 0.0569], ["Si", 0.3024, 0.5544, 0.4057], ["Si", 0.2816, 0.3646, 0.5815], ["O", 0.5985, 0.2401, 0.557], ["O", 0.038, 0.7086, 0.0481], ["Si", 0.5269, 0.7882, 0.7027], ["O", 0.0632, 0.2873, 0.7803], ["O", 0.0307, 0.8309, 0.7052], ["O", 0.8769, 0.8757, 0.1553], ["O", 0.5136, 0.6606, 0.1249], ["Si", 0.1914, 0.147, 0.2284], ["O", 0.9269, 0.2677, 0.6004], ["O", 0.6207, 0.7917, 0.8085], ["Si", 0.9209, 0.3928, 0.0205], ["O", 0.433, 0.6094, 0.4204], ["O", 0.1103, 0.9236, 0.0215], ["O", 0.3547, 0.2737, 0.5064], ["O", 0.4035, 0.9586, 0.204], ["O", 0.7895, 0.4686, 0.7091], ["O", 0.8347, 0.487, 0.502], ["O", 0.4151, 0.6391, 0.8998], ["Zr", 0.6133, 0.6196, 0.2731], ["Zr", 0.4512, 0.5193, 0.021], ["O", 0.4668, 0.0799, 0.6249], ["O", 0.5744, 0.481, 0.5422], ["O", 0.2621, 0.0275, 0.8857], ["O", 0.307, 0.4508, 0.314], ["Si", 0.0381, 0.3334, 0.6527], ["O", 0.6181, 0.0657, 0.3693], ["O", 0.8446, 0.3556, 0.9083], ["O", 0.0416, 0.7988, 0.2824], ["Zr", 0.6168, 0.88, 0.4301], ["Si", 0.8191, 0.6189, 0.9414], ["O", 0.6334, 0.6834, 0.4573], ["O", 0.7947, 0.9178, 0.9281], ["O", 0.1861, 0.2881, 0.2133], ["O", 0.4206, 0.856, 0.9799], ["Si", 0.172, 0.0452, 0.991], ["O", 0.6543, 0.3124, 0.7969], ["O", 0.4541, 0.3907, 0.9078], ["Si", 0.3418, 0.9732, 0.3259], ["O", 0.6539, 0.9084, 0.1008], ["O", 0.711, 0.5347, 0.9011], ["Zr", 0.4701, 0.1568, 0.4666], ["O", 0.0093, 0.4716, 0.6539], ["O", 0.9884, 0.0536, 0.6573], ["O", 0.2438, 0.8778, 0.3499], ["O", 0.2841, 0.1051, 0.3282], ["O", 0.7344, 0.4765, 0.3237], ["O", 0.5417, 0.3173, 0.3593], ["Si", 0.3627, 0.7668, 0.8935], ["O", 0.4279, 0.1829, 0.8027], ["O", 0.7517, 0.6867, 0.2315], ["O", 0.8087, 0.8603, 0.7155], ["O", 0.622, 0.208, 0.1837], ["O", 0.9541, 0.3739, 0.3592], ["Si", 0.8849, 0.5281, 0.6271], ["Si", 0.9093, 0.7625, 0.7222], ["Si", 0.7432, 0.4124, 0.8292], ["Zr", 0.9272, 0.2281, 0.2791], ["O", 0.4329, 0.9788, 0.4309], ["O", 0.3046, 0.4687, 0.0935], ["Si", 0.1803, 0.7708, 0.2874], ["Zr", 0.5012, 0.8415, 0.1302], ["O", 0.2328, 0.0898, 0.109], ["Si", 0.8942, 0.1299, 0.5854], ["O", 0.76, 0.248, 0.3587], ["Si", 0.2965, 0.3755, 0.1975], ["O", 0.2271, 0.7662, 0.1525], ["O", 0.2523, 0.2879, 0.9089], ["O", 0.8929, 0.6666, 0.6205], ["Si", 0.7151, 0.9009, 0.8128], ["O", 0.0557, 0.3749, 0.9872], ["O", 0.5599, 0.4466, 0.1635], ["Si", 0.0671, 0.9423, 0.6212], ["O", 0.4967, 0.6626, 0.649], ["O", 0.2742, 0.4963, 0.5297], ["O", 0.2153, 0.654, 0.3588], ["O", 0.6364, 0.0141, 0.8012], ["O", 0.7878, 0.8884, 0.4054], ["O", 0.7665, 0.1179, 0.638], ["O", 0.5685, 0.8681, 0.5979], ["Zr", 0.6758, 0.3668, 0.4692], ["O", 0.895, 0.317, 0.1333], ["O", 0.5473, 0.7964, 0.2989], ["O", 0.9145, 0.1046, 0.4468], ["Si", 0.5337, 0.6114, 0.5241], ["Zr", 0.6123, 0.1616, 0.7168], ["Si", 0.114, 0.2747, 0.9082], ["O", 0.9456, 0.588, 0.3073], ["O", 0.0604, 0.1076, 0.2634], ["O", 0.8915, 0.5345, 0.0347], ["O", 0.3991, 0.8337, 0.7625], ["O", 0.4051, 0.2856, 0.1845], ["O", 0.8926, 0.6773, 0.8368], ["O", 0.2036, 0.9778, 0.6475], ["O", 0.784, 0.724, 0.0264], ["Zr", 0.3426, 0.0177, 0.7378]]}, "structure_after_r2scan": {"lattice_angstrom": [[11.425, -0.069, -0.029], [-0.069, 11.458, 0.147], [-0.029, 0.147, 11.728]], "sites_fractional": [["Zr", 0.9185, 0.7061, 0.1761], ["O", 0.8232, 0.0856, 0.2451], ["O", 0.0416, 0.9131, 0.4964], ["Si", 0.7024, 0.1429, 0.2872], ["Si", 0.3723, 0.3105, 0.8307], ["Zr", 0.9403, 0.9535, 0.3602], ["O", 0.0766, 0.1482, 0.9557], ["Si", 0.8733, 0.4939, 0.3676], ["Si", 0.1501, 0.7874, 0.0332], ["O", 0.1556, 0.3001, 0.59], ["Si", 0.5389, 0.3167, 0.2193], ["O", 0.2257, 0.7575, 0.92], ["O", 0.3405, 0.3763, 0.7086], ["Si", 0.774, 0.8677, 0.0459], ["Si", 0.2985, 0.5513, 0.4018], ["Si", 0.2842, 0.3612, 0.5826], ["O", 0.6037, 0.2334, 0.553], ["O", 0.0389, 0.7041, 0.0517], ["Si", 0.524, 0.7827, 0.698], ["O", 0.0475, 0.2954, 0.7847], ["O", 0.0337, 0.8331, 0.712], ["O", 0.876, 0.8773, 0.1403], ["O", 0.5074, 0.661, 0.1262], ["Si", 0.1906, 0.1451, 0.2295], ["O", 0.9244, 0.2703, 0.5996], ["O", 0.6207, 0.7817, 0.8014], ["Si", 0.9189, 0.3929, 0.0249], ["O", 0.4309, 0.6063, 0.4188], ["O", 0.1085, 0.922, 0.0188], ["O", 0.3567, 0.2738, 0.5063], ["O", 0.4064, 0.9628, 0.203], ["O", 0.8063, 0.4674, 0.7183], ["O", 0.8331, 0.4928, 0.5053], ["O", 0.4177, 0.6373, 0.8995], ["Zr", 0.6089, 0.6193, 0.2726], ["Zr", 0.4545, 0.5173, 0.0208], ["O", 0.4643, 0.0788, 0.6246], ["O", 0.572, 0.4757, 0.5431], ["O", 0.2622, 0.0321, 0.8902], ["O", 0.3065, 0.4509, 0.3098], ["Si", 0.0377, 0.3341, 0.6536], ["O", 0.6205, 0.0645, 0.3714], ["O", 0.8357, 0.3494, 0.921], ["O", 0.0409, 0.8057, 0.2796], ["Zr", 0.6175, 0.8768, 0.4286], ["Si", 0.8145, 0.6189, 0.9401], ["O", 0.6323, 0.6819, 0.4571], ["O", 0.7909, 0.9185, 0.9176], ["O", 0.1821, 0.2875, 0.2133], ["O", 0.4238, 0.8571, 0.9748], ["Si", 0.1694, 0.0471, 0.9917], ["O", 0.6553, 0.3122, 0.79], ["O", 0.4561, 0.389, 0.9098], ["Si", 0.3455, 0.9728, 0.3236], ["O", 0.6514, 0.9108, 0.092], ["O", 0.707, 0.5325, 0.8974], ["Zr", 0.4688, 0.1536, 0.4668], ["O", 0.0192, 0.4746, 0.6403], ["O", 0.9946, 0.0571, 0.6602], ["O", 0.2454, 0.8765, 0.3475], ["O", 0.288, 0.1055, 0.3267], ["O", 0.7343, 0.4791, 0.3275], ["O", 0.5417, 0.3169, 0.359], ["Si", 0.3645, 0.7652, 0.8928], ["O", 0.4295, 0.1846, 0.8018], ["O", 0.7474, 0.6862, 0.225], ["O", 0.8078, 0.8621, 0.7106], ["O", 0.6242, 0.2092, 0.1869], ["O", 0.9558, 0.3807, 0.3665], ["Si", 0.8912, 0.5305, 0.6268], ["Si", 0.9093, 0.7647, 0.7241], ["Si", 0.7447, 0.4103, 0.8313], ["Zr", 0.9321, 0.2335, 0.2878], ["O", 0.435, 0.9747, 0.4296], ["O", 0.3038, 0.4679, 0.0903], ["Si", 0.1795, 0.7718, 0.2841], ["Zr", 0.4983, 0.8431, 0.1283], ["O", 0.2268, 0.0892, 0.1113], ["Si", 0.8957, 0.13, 0.5893], ["O", 0.7625, 0.25, 0.3599], ["Si", 0.295, 0.376, 0.1963], ["O", 0.2294, 0.7691, 0.1522], ["O", 0.2488, 0.2915, 0.8986], ["O", 0.896, 0.6702, 0.6237], ["Si", 0.7104, 0.8975, 0.8047], ["O", 0.0543, 0.377, 0.9878], ["O", 0.5627, 0.4469, 0.1638], ["Si", 0.0724, 0.9447, 0.6273], ["O", 0.4901, 0.6581, 0.6437], ["O", 0.2667, 0.4908, 0.5235], ["O", 0.2109, 0.6518, 0.3549], ["O", 0.6221, 0.0055, 0.7956], ["O", 0.7908, 0.8854, 0.4029], ["O", 0.7688, 0.1116, 0.6451], ["O", 0.5686, 0.8653, 0.595], ["Zr", 0.6774, 0.3672, 0.4691], ["O", 0.899, 0.3217, 0.1423], ["O", 0.5478, 0.7964, 0.2958], ["O", 0.9151, 0.1054, 0.4536], ["Si", 0.5312, 0.6073, 0.5229], ["Zr", 0.6124, 0.1604, 0.7144], ["Si", 0.1087, 0.2788, 0.9068], ["O", 0.9447, 0.5984, 0.3115], ["O", 0.0607, 0.1042, 0.2727], ["O", 0.8872, 0.5345, 0.0336], ["O", 0.3985, 0.8289, 0.7611], ["O", 0.4039, 0.2851, 0.1861], ["O", 0.8919, 0.6802, 0.839], ["O", 0.2098, 0.9802, 0.6537], ["O", 0.7748, 0.723, 0.0205], ["Zr", 0.3476, 0.0182, 0.7469]]}, "run_times": ["r²SCAN and HSE06 on the channel's crystal in our DFT code (8 atoms): 8 s on 16 vCPUs (Intel Xeon).", "melt, quench and vibrations of the glass with PET-MAD, 6 runs (111 atoms): 1,100 to 2,789 s each on 4 vCPUs (AMD EPYC, Intel Xeon).", "r²SCAN relaxation of the glass in our DFT code, 6 runs (111 atoms): 137 to 367 s each on 16 vCPUs (AMD EPYC, Intel Xeon).", "levels of the glass in our DFT code, once with HSE06 and twice with dielectric-dependent PBE0, 6 runs (111 atoms): 236 to 490 s each on 16 vCPUs (AMD EPYC, Intel Xeon).", "melt and quench of the insulator on the channel with PET-MAD, 10 runs (282 atoms): 1,177 to 1,919 s each on 16 vCPUs (AMD EPYC).", "r²SCAN relaxation of the stack in our DFT code, 10 runs (378 atoms): 155 to 318 s each on 16 vCPUs (AMD EPYC, Intel Xeon)."]}